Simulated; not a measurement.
{"formula": "CrNbO4", "space_group": "C2/m", "property": "band gap and magnetic moments under pressure", "method": {"name": "r²SCAN+U (U = 1 eV on Cr), from cells of slightly less and more volume with the shape and atoms relaxed, at 0 K", "program": "dft", "known_error": "In our tests of r²SCAN on nine mostly stiff crystals without moments, the gap's dE/d ln V was on average 1.0 eV from the measured one and its dE/dP 7 meV per GPa, though a soft crystal's error per GPa can be many times that, and those tests say nothing of a magnet's slopes."}, "notes": ["The remaining notes are on the crystal's structure and ground state.", "In our tests on oxides, the gap in r²SCAN with a U missed measured ones by 0.5 eV on average, and was about as often too wide as too narrow.", "r²SCAN+U can choose the wrong magnetic order, or give one to a crystal that really has none."], "structure": {"cell": {"a": 12.337, "b": 3.871, "c": 6.605, "beta": 107.78}, "sites": [["Cr", "4i", 0.204, 0, 0.32], ["Nb", "4i", 0.1044, 0, 0.7305], ["O", "4i", 0.0545, 0, 0.3624], ["O", "4i", 0.1423, 0, 0.0143], ["O", "4i", 0.2606, 0, 0.643], ["O", "4i", 0.3631, 0, 0.3008]], "relaxed_in": "r²SCAN+U (U = 1 eV on Cr)", "starting_structure": "a calculated one from the Open Quantum Materials Database"}, "values": {"gap_slope_with_pressure_meV_per_GPa": -17.7, "gap_slope_with_log_volume_eV": 3.16, "least_direct_gap_slope_with_log_volume_eV": 3.14, "log_moment_slope_with_log_volume": 0.2, "hydrostatic_bulk_modulus_GPa": 179}, "measured": ["Measured on CrNbO4 (alloy, P42/mnm): bulk modulus 180 GPa."], "ground_state": {"method": "r²SCAN+U", "program": "dft", "energy_above_hull_meV_per_atom": 0, "band_gap_eV": 2.49, "magnetic_order": "antiferromagnetic"}, "notes_on_the_results": {"notes": ["With 2% less and more volume (steps of 0.02 in ln V), and the shape and atoms relaxed, in the same magnetic order, the pressure changes by +3.74 and −3.40 GPa, which is a bulk modulus of 179 GPa. Each 1% of volume changes a by 0.37%, b by 0.28% and c by 0.35%, and the angles too.", "The r²SCAN+U gap changes by −67 meV when squeezed and by +59 meV when stretched, so dE/d ln V is 3.16 eV and dE/dP is −17.7 meV per GPa.", "The gap stays direct, so the least direct gap has nearly the same slope.", "The integral of the spin density's size, which is 0.52 μB per atom, changes by −0.39% when squeezed and by +0.41% when stretched, so d ln m/d ln V is 0.20."]}, "run_times": {"this_property": ["r²SCAN+U relaxation in a fixed cell, 7 runs (24 atoms, 144 k-points, spin-polarised): from 25 s (3 steps) to 48 s (5 steps) on 16 vCPUs (AMD EPYC), summing to 4.3 min.", "r²SCAN+U single point with band energies, 3 runs (24 atoms, 144 k-points, bands at 36 k-points, spin-polarised): 19 to 24 s each on 16 vCPUs (AMD EPYC), summing to 64 s.", "Together these used 86 vCPU-minutes."]}}